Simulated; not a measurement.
{"formula": "Zr2N2S", "space_group": "P6_3/mmc", "property": "phonon spectrum", "method": {"name": "harmonic phonons by finite displacements in r²SCAN", "program": "The DFT code for the forces and phonopy 4.13 for the interpolation, with our own scripts for the force constants and sums", "known_error": "In our tests of r²SCAN on insulators without moments, the highest optical frequency at Γ, without any longitudinal shift, was typically 1.3% from the measured one (91 crystals) and the entropy at 298 K 1.2% (62), with nine in ten within about 6 and 4%, but one soft polar mode was 30% too low."}, "notes": ["The force constants are from frozen waves at 4 distinct wavevectors, on a superlattice that is at least 7 Å across.", "The LO–TO splitting is from Born charges and ε∞ found by perturbation theory with r²SCAN.", "The optical frequencies at Γ are without the shift of the longitudinal modes.", "On a superlattice under 10 Å across the displacements may be off by 5% or more, since it has few of the long waves on which they rest.", "The sums over the modes are given whether or not the crystal survives to each temperature, and leave out anharmonicity and thermal expansion.", "An instability between the calculated wavevectors could be missed, as could a weak one to a uniform strain.", "The Debye temperature is that of a Debye spectrum with the same mean frequency, and can lie far from the usual one, which rests on the sound waves.", "The dispersion's lines are in the reciprocal axes of the conventional cell, and run from Γ up to the wave that doubles the primitive cell. A point with * is interpolated, which is least sure for the lowest branches, and can make a real mode imaginary. At ζ = 0 the longitudinal modes have their shift for that direction. On a superlattice under 10 Å across, a low mode with * can be off by half or more, as one was in our test of HfVGe."], "values": {"has_imaginary_modes": false, "highest_frequency_cm-1": 704, "optical_frequencies_at_gamma_cm-1": [71, 71, 142, 142, 147, 159, 159, 210, 224, 224, 226, 226, 249, 276, 358, 498, 498, 500, 500, 537, 577, 577, 583, 583, 586, 586, 646], "highest_longitudinal_frequency_at_gamma_cm-1": 694, "frequencies_at_zone_boundary_cm-1": {"A": [47, 47, 47, 47, 89, 89, 152, 152, 152, 152, 225, 225, 225, 225, 249, 249, 353, 353, 499, 499, 499, 499, 577, 577, 585, 585, 585, 585, 645, 645], "M": [131, 138, 148, 176, 178, 189, 191, 197, 229, 238, 243, 251, 264, 268, 286, 294, 297, 325, 424, 430, 441, 449, 471, 474, 579, 581, 659, 666, 695, 698], "L": [134, 134, 161, 161, 183, 183, 194, 194, 234, 234, 249, 249, 265, 265, 287, 287, 314, 314, 427, 427, 445, 445, 473, 473, 580, 580, 663, 663, 697, 697]}, "dispersion_cm-1": {"(ζ, 0, 0)": {"ζ = 0": [0, 0, 0, 71, 71, 142, 142, 147, 159, 159, 210, 224, 226, 226, 249, 250, 276, 358, 498, 498, 500, 537, 577, 577, 583, 583, 586, 586, 646, 694], "ζ = 1/4*": [90, 93, 109, 133, 158, 170, 180, 181, 228, 230, 232, 233, 239, 245, 254, 271, 271, 284, 462, 466, 470, 486, 494, 522, 581, 583, 640, 665, 675, 704], "ζ = 1/2": [131, 138, 148, 176, 178, 189, 191, 197, 229, 238, 243, 251, 264, 268, 286, 294, 297, 325, 424, 430, 441, 449, 471, 474, 579, 581, 659, 666, 695, 698]}, "(ζ, ζ, 0)": {"ζ = 0": [0, 0, 0, 71, 71, 142, 142, 147, 159, 159, 210, 224, 226, 226, 249, 250, 276, 358, 498, 498, 500, 537, 577, 577, 583, 583, 586, 586, 646, 694], "ζ = 1/3*": [158, 158, 171, 171, 179, 232, 246, 250, 250, 260, 260, 261, 261, 264, 264, 265, 278, 278, 425, 425, 432, 432, 501, 515, 631, 631, 637, 637, 641, 643], "ζ = 1/2": [131, 138, 148, 176, 178, 189, 191, 197, 229, 238, 243, 251, 264, 268, 286, 294, 297, 325, 424, 430, 441, 449, 471, 474, 579, 581, 659, 666, 695, 698]}, "(0, 0, ζ)": {"ζ = 0": [0, 0, 0, 71, 71, 142, 142, 147, 159, 159, 210, 224, 224, 226, 226, 276, 346, 358, 498, 498, 500, 500, 577, 577, 583, 583, 586, 586, 644, 646], "ζ = 1/4*": [25, 25, 45, 64, 64, 127, 145, 145, 157, 157, 224, 224, 225, 226, 226, 268, 348, 357, 498, 498, 500, 500, 577, 577, 584, 584, 585, 585, 644, 646], "ζ = 1/2": [47, 47, 47, 47, 89, 89, 152, 152, 152, 152, 225, 225, 225, 225, 249, 249, 353, 353, 499, 499, 499, 499, 577, 577, 585, 585, 585, 585, 645, 645]}}, "density_of_states": {"bin_width_cm-1": 40, "percent_of_modes": [0, 1, 3, 8, 11, 11, 19, 6, 0, 0, 4, 8, 7, 1, 6, 2, 8, 4]}, "mean_frequency_cm-1": 350, "mean_frequency_by_element_cm-1": {"Zr": 213, "N": 535, "S": 252}, "debye_temperature_of_the_mean_frequency_K": 671, "widest_gap_cm-1": 64, "branch_groups": [{"branches": 18, "range_cm-1": [0, 358], "kinetic_energy_percent": {"Zr": 64, "S": 32}}, {"branches": 12, "range_cm-1": [422, 704], "kinetic_energy_percent": {"N": 94}}], "zero_point_energy_meV_per_atom": 65.0, "vibrational_free_energy_meV_per_atom": {"50 K": 65, "100 K": 64, "200 K": 56, "298 K": 40, "600 K": -45, "1000 K": -213}, "vibrational_entropy_J_per_K_mol_atoms": {"50 K": 0.7, "100 K": 3.9, "200 K": 11.9, "298 K": 18.9, "600 K": 34.0, "1000 K": 46.1}, "isochoric_heat_capacity_J_per_K_mol_atoms": {"50 K": 2.1, "100 K": 7.7, "200 K": 15.4, "298 K": 19.3, "600 K": 23.2, "1000 K": 24.3}, "isochoric_specific_heat_at_298_K_J_per_g_K": 0.398, "mean_on_site_force_constant_N_per_m": {"Zr": 290, "N": 250, "S": 127}, "rms_displacement_along_one_axis_at_298_K_Å": {"Zr": 0.057, "N": 0.066, "S": 0.07}, "rms_displacement_along_one_axis_at_0_K_Å": {"Zr": 0.032, "N": 0.051, "S": 0.047}, "rms_displacement_by_axis_at_298_K_Å": {"Zr": {"c": 0.059, "perpendicular to c": 0.056}, "N": {"c": 0.067, "perpendicular to c": 0.066}, "S": {"c": 0.069, "perpendicular to c": 0.07}}}, "structure": {"cell": {"a": 3.617, "c": 12.87}, "sites": [["Zr", "4f", "1/3", "2/3", 0.1021], ["N", "4f", "1/3", "2/3", 0.5677], ["S", "2b", 0, 0, 0.25]], "relaxed_in": "r²SCAN", "starting_structure": "a measured one from the Crystallography Open Database"}, "ground_state": {"method": "r²SCAN", "program": "dft", "energy_above_hull_meV_per_atom": 0, "magnetic_order": "none"}, "notes_on_the_results": {"notes": ["The zone's boundary is listed only where a wave doubles the cell. The softest mode there has 80% of its kinetic energy on Zr and 11% on N, and moves the atoms mostly perpendicular to c.", "The remaining notes are on the crystal's structure and ground state.", "At its size, the gap in r²SCAN is typically 20 to 40% too narrow, by our tests, and can be under half the real one."]}, "run_times": {"this_property": ["r²SCAN single point (10 atoms, 400 k-points): 12 s on 4 vCPUs (AMD EPYC).", "r²SCAN single point, 20 runs: from 14 s (10 atoms, 400 k-points) to 30 s (20 atoms, 200 k-points) on 16 vCPUs (AMD EPYC), summing to 7.9 min.", "r²SCAN DFPT permittivity and Born charges with their ground state (10 atoms, 192 k-points, further k-points of its own for the field's response): 10 s on 16 vCPUs (AMD EPYC).", "phonopy, phonon spectrum and thermal properties from given force constants (10 atoms): 2 s on 4 vCPUs (Intel Xeon).", "phonopy, phonon density of states from given force constants (10 atoms): 2 s on 4 vCPUs (Intel Xeon).", "phonopy, phonon dispersion from given force constants (10 atoms): 1 s on 4 vCPUs (Intel Xeon).", "Together these used 2.2 vCPU-hours."]}}